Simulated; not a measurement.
{"material": "amorphous Ca₃₈B₃₇Si₂₅ oxide", "nominal_atomic_percent": {"B": 15.2, "Ca": 15.61, "O": 58.93, "Si": 10.27}, "how_its_cells_were_made": "The learned potential PET-MAD-S 1.6 cooled 6 melts of about 99 atoms (starting temperature 3600 to 4300 K) at 100 to 120 K/ps, with its pressure corrected to DFT's, to 45% of their starting temperature, and then to 300 K in a few ps. VASP, in r²SCAN+rVV10 without spin, then relaxed each glass's atoms and volume at 0 K. Springs kept the hot anions from pairing. So fast a quench leaves more disorder than a real glass has, and the composition may really crystallise or unmix.", "cell": "Number 5 of 6. One cell's values scatter about the glass's.", "atoms_in_the_cell": {"B": 16, "Ca": 16, "O": 60, "Si": 10}, "structure": {"method": "A learned potential's quench, last relaxed in r²SCAN+rVV10 by our DFT code.", "cubic_cell_side_angstrom": 10.9, "positions_angstrom": {"B": [[7.25, 5.13, 5.16], [3.46, 2.42, 1.82], [9.62, 7.38, 2.83], [0.38, 3.28, 9.49], [2.22, 2.39, 8.48], [2.78, 3.33, 3.98], [0.79, 6.21, 3.16], [1.2, 2.13, 2.6], [10.4, 1.02, 3.84], [10.07, 6.23, 4.87], [3.23, 9.62, 7.69], [7.43, 0.31, 0.51], [9.69, 9.83, 8.16], [6.79, 3.25, 6.46], [3.54, 10.71, 4.73], [2.75, 9.21, 1.09]], "Ca": [[4.94, 1.27, 7.17], [8.15, 0.4, 5.5], [2.84, 0.66, 10.52], [10.44, 8.99, 0.21], [8.21, 7.15, 7.02], [0.5, 3.81, 5.66], [3.58, 4.28, 7.35], [5.5, 0.77, 3.05], [2.39, 8.43, 4.12], [4.77, 5.17, 4.44], [5.93, 3.18, 10.56], [8.29, 1.28, 8.75], [6.61, 6.06, 1.35], [0.18, 6.72, 8.13], [0.88, 0.44, 6.64], [5.95, 8.39, 4.36]], "O": [[4.54, 9.45, 7.25], [9.09, 3.68, 2.51], [2.6, 5.64, 0.49], [6.56, 3.76, 1.65], [10.5, 1.65, 5.01], [7.76, 4.2, 6.04], [4.56, 5.95, 2.34], [5.46, 3.62, 6.43], [4.85, 8.25, 10.32], [3.77, 3.06, 3.03], [6.32, 10.37, 0.48], [7.44, 3.53, 8.95], [9.18, 8.62, 2.28], [4.16, 9.78, 3.9], [6.48, 7.97, 8.42], [4.24, 0.92, 5.06], [9.35, 7.22, 4.26], [6.99, 9.26, 6.26], [4.25, 6.63, 8.16], [7.4, 1.47, 10.8], [5.98, 8.17, 1.88], [3.95, 9.93, 1.03], [9.65, 10.74, 3.75], [1.65, 9.78, 0.61], [4.36, 1.94, 0.99], [2.42, 8.49, 7.46], [7.28, 2.0, 3.64], [8.68, 4.71, 0.09], [3.53, 2.46, 8.83], [9.96, 3.19, 9.26], [9.64, 10.89, 7.23], [1.0, 4.52, 9.63], [9.9, 8.55, 7.73], [3.82, 7.18, 5.48], [7.14, 1.97, 6.73], [9.09, 5.73, 8.62], [2.23, 10.43, 5.1], [1.49, 2.93, 3.68], [2.13, 5.97, 3.07], [0.2, 4.85, 1.21], [0.23, 7.34, 2.66], [6.71, 6.32, 5.45], [2.96, 4.01, 5.09], [0.47, 6.98, 10.41], [2.11, 2.08, 1.57], [9.01, 6.31, 2.03], [5.88, 5.82, 10.1], [2.83, 7.99, 1.76], [7.08, 4.73, 3.84], [9.53, 10.17, 9.48], [0.13, 1.32, 2.63], [2.06, 5.95, 7.04], [10.06, 5.9, 6.14], [8.53, 10.82, 1.3], [7.2, 10.11, 3.56], [0.07, 5.46, 4.06], [1.75, 2.64, 7.24], [6.41, 10.79, 8.39], [1.22, 2.16, 9.48], [2.76, 10.75, 8.21]], "Si": [[8.7, 4.39, 9.36], [3.14, 6.38, 1.82], [6.17, 9.43, 7.63], [5.38, 9.1, 0.74], [3.18, 7.1, 6.97], [1.04, 5.59, 10.88], [7.49, 3.39, 2.89], [8.56, 10.06, 2.72], [9.49, 4.85, 1.47], [5.38, 7.08, 9.29]]}}, "density": {"method": "The volume that VASP's r²SCAN+rVV10 gave after the learned potential's quench.", "known_error": "It was 4% from the measured density (root mean square) in 45 oxide glasses and dense films.", "g_per_cm3": 2.64}, "thermal_conductivity": {"method": "Calculated by the harmonic theory of Allen and Feldman, in r²SCAN+rVV10 without spin, by our plane-wave PAW DFT code. That relaxed the cell's atoms again at its volume, to 0.003 eV/Å, and found its force constants by perturbation theory, at 500 eV and Γ. They were interpolated to 4×4×4 wavevectors, with the long-ranged forces of the Born charges. A mode's diffusivity sums its couplings to the others by the heat flux, and we gave that sum's delta function a Gaussian's standard deviation of 1.3 meV, which is four spacings of the lower half of the modes. The modes have Bose–Einstein statistics, and the structure is frozen at every temperature. Anharmonicity, the long free paths of sound waves, any electrons' heat and a film's interfaces are left out.", "known_error": "It usually reads low, and it failed its check on films. For about 55 bulk oxide glasses at room temperature, it gave a median 0.8 of the measured value, and 0.65 to 1.1 for eight in ten. About a quarter of those were measured as diffusivities, which we multiplied by our own heat capacities. For 19 oxide and nitride films the median was 0.8 too, but that range was 0.5 to 1.6, and it predicted the changes between one laboratory's films no better than assuming none. In–Zn and In–Ga–Zn oxides read 0.45 to 0.75, and no oxide of Hf or Zr could be checked. Other temperatures are nearly unchecked, and the cold values can be much lower still, as Si₃N₄'s was at 100 K.", "at_300_k_w_per_m_k": 0.704, "along_x_y_and_z_at_300_k_w_per_m_k": [0.65, 0.756, 0.705], "by_temperature_w_per_m_k": {"100 K": 0.425, "150 K": 0.551, "200 K": 0.624, "250 K": 0.671, "300 K": 0.704, "400 K": 0.747, "500 K": 0.774, "600 K": 0.792}}, "dielectric_response": {"method": "Perturbation theory in r²SCAN+rVV10 by our DFT code, on a shifted 2×2×2 mesh, with the ions' part from the harmonic modes at Γ. One soft mode can dominate that part in a cell.", "known_error": "These weren't themselves checked against measurements. In 356 oxide cells both constants were a median 2% above those of a method in VASP, whose static constant erred by about 25% against measured oxides. That one was 1.6 to 1.8 times too high for five of nine films with much La or Zr, and only 0.4 to 0.6 of the four highest measured constants, those of Nb₂O₅, SrTa₂O₆, LaLuO₃ and a bismuth borate.", "electronic_dielectric_constant": 2.62, "static_dielectric_constant": 7.95, "mean_born_charges_e": {"B": 2.1, "Ca": 2.36, "O": -1.71, "Si": 3.12}}, "run_times": ["r²SCAN+rVV10 relaxation, perturbation theory with a field and Allen–Feldman sums in our DFT code (102 atoms): 439 s on 16 vCPUs (AMD EPYC)."]}